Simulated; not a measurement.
{"formula": "Fe2SiS4", "space_group": "Pnma", "property": "band gap", "method": {"name": "HSE06, without phonons or spin–orbit coupling", "program": "dft", "known_error": "In our tests on 44 magnetic insulators of 3d metals, HSE06 missed the measured gap, mostly an edge of absorption, by 0.7 eV on average, and was usually too wide."}, "notes": ["HSE06 can open a false gap in a magnetic chalcogenide, pnictide or intermetallic compound of V, Cr, Fe, Co or Ni that is really a metal, or make a real gap far too wide: in one of our tests three times the measured one.", "Coordinates of k are in the reciprocal axes of the conventional cell.", "The remaining notes are on the crystal's structure and ground state.", "r²SCAN's large moments can open a gap in a chalcogenide or pnictide of Fe, Co or Ni that is really a metal, as FeSe is, though a real gap may also be over twice as wide.", "r²SCAN can choose the wrong magnetic order, or give one to a crystal that really has none."], "caution": "The crystal's structure or ground state is in some doubt; see the notes after the results.", "values": {"band_gap_eV": 2.26, "gap_type": "direct", "valence_top_at": "Γ", "conduction_bottom_at": "Γ", "least_direct_gap_eV": 2.26}, "measured": ["Measured: band gap 1.54 eV (direct)."], "structure": {"cell": {"a": 12.31, "b": 7.134, "c": 5.802}, "sites": [["Fe", "4a", 0, 0, 0], ["Fe", "4c", 0.2283, 0.25, 0.4886], ["Si", "4c", 0.4122, 0.25, 0.9092], ["S", "4c", 0.0717, 0.25, 0.7396], ["S", "4c", 0.4083, 0.25, 0.2741], ["S", "8d", 0.1661, 0.5144, 0.2518]], "relaxed_in": "r²SCAN", "starting_structure": "a measured one from the Crystallography Open Database"}, "ground_state": {"method": "r²SCAN", "program": "dft", "energy_above_hull_meV_per_atom": 37, "band_gap_eV": 0.44, "magnetic_order": "antiferromagnetic"}, "notes_on_the_results": {"notes": ["The conduction bands are as low at the zone-boundary point k = (0.5, 0, 0), to within 0.01 eV.", "The remaining notes are on the crystal's structure and ground state.", "Learned potentials relaxed some other structures of this formula and put them higher, and DFT didn't calculate them, so one may still be lower."]}, "run_times": {"this_property": ["HSE06 single point with band energies (28 atoms, 18 k-points, bands at 7 k-points, spin-polarised): 1.9 min on 16 vCPUs (AMD EPYC)."]}}